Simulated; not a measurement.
{"film": "amorphous In–Ga–Zn oxide (In:Ga:Zn = 1:3:2)", "defect": "one F in place of an O", "series": "F atoms in place of O in amorphous In–Ga–Zn oxide (In:Ga:Zn = 1:3:2), from site to site", "method": "Plane-wave PAW DFT in our DFT code, at the one k-point (¼, ¼, ¼) and at the film's own fixed lattice. r²SCAN found the structures, with the middle of a smooth cutoff at 330 eV in the searches and then at 540 eV. HSE06, DD-PBE0 and HISS are single points at those structures, at 510 eV. DD-PBE0 has 1/ε∞ = 0.294 of exact exchange, by the film's calculated ε∞, and HISS is a double range-separated hybrid. An even number of electrons was relaxed without spin, and then tested for a lower magnetic state in r²SCAN, but not in the hybrids. \"HSE06, relaxed\" is no single point, but has each structure converged again in HSE06. At each charge DFT relaxed starting structures about the site. Where a first round of those gave a form of the wanted sort, with an even number of electrons, a learned potential proposed more. The lowest form of that sort was taken, which needn't be the lowest in the cell. Where hops were searched, it then settled, step by step, into any lower minimum that it reaches with its charge kept, either over less than 0.2 eV or, if that minimum is no hop away, by a way no higher than its lowest hop. The film wasn't annealed about it. At +1 it's the ion F⁻ at the chosen O's site, or within 2.5 Å of it. At −1, r²SCAN searched for a form that traps two further electrons on metals, of which one lies within 4.2 Å of that site or of the ion. Where there is none, or the level (+1/−1) lies over the conduction edge, it's a shallow donor as far as this search shows, and any such trap is at most metastable. Its starts had the ion at or beside its site, so that form and level are for an ion that has had no time to diffuse away. Parting into a neutral vacancy and a distant ion is often lower, and is estimated apart, where both were calculated. That adds the vacancy's formation energy to that of the added ion that is its cell's lowest in r²SCAN, with no interaction or barrier. Charge 0 wasn't searched, since all three traps of one electron that we tested gave it to the band in a larger cell. A formation energy has the Fermi level at the same method's conduction edge, counts F from ½F₂ and O from ½O₂ at rest, and has Kumagai and Oba's correction for a charge's images. A level (q/q′) is the Fermi level at which those charges' lowest forms tie. Unless they say otherwise, levels are counted from the same method's conduction edge in the perfect cell, with its atoms at rest, so a positive one is in the band. The valence edge is that cell's highest filled level, and a level under it means that the holes would rather be in the band. Two charges' forms may lie at different places, and what is calculated from both then includes the energy of that move. The edges are from a 2×2×2 mesh through Γ. Electrons that spread over more than a quarter of the atoms are the band's, and give no value. Atoms' charges and spins, lengths and harmonic wavenumbers are r²SCAN's, the last with all but the defect's own atoms held. A free energy adds the ideal gases, those atoms' modes and an O₂'s spin states, less the chosen O's three modes for each O of the film that those atoms include or replace, and no other change in the film's vibrations or edges. To see whether the glass itself had relaxed, each of r²SCAN's forms was undone and relaxed, which can miss a gain. A form one hop away wasn't, and may include one. It's the end of a hop that was recorded, and others may end lower. In, Ga and Zn count as bonded to O, F or N within 2.65, 2.35 and 2.5 Å, and to Cl within 0.35 more. Two anions are bonded within 2.1 Å, or 2.3 with Cl. A metal's count of O leaves out an added O₂. Its bond to O is broken or made if it passes that length by 0.15 Å on both sides. Coordinates are in Å from the middle of the defect's anions, or from the O that has most of a lone hole, as are a form's distances to the chosen site and to other forms. The film's change leaves out any atom that is added or taken out, with its bonds.", "film's_making": "The film is modelled by 8 cubic, periodic and stoichiometric cells of 168 atoms, with no surface and no hydrogen of their own. A learned potential cooled each from a melt, at 10 K/ps from 1,900 to 700 K, at no pressure. r²SCAN relaxed the cells to zero pressure, though a cube keeps a shear stress of about 1 GPa, and aged them: it put a vacancy (neutral, and +2) or a proton at each O, or a hydride beside each metal atom, relaxed, undid that and relaxed again, and kept any form that was over 0.04 eV lower with no O–O or metal–metal bond. A wider search can still find lower ones. A sputtered or ALD film isn't made so, and its structure may differ.", "known_errors": "At 30 sites of ten such defects in three compositions, r²SCAN's search was repeated with up to twice the starts and other random shakes. Of their 55 forms, 51 kept their energy within 0.05 eV. The other four differed by 0.3 to 0.5 eV (20 to 35% of r²SCAN's mean gap), two each way, so a search can miss a lower form. The two that fell were among the five traps beside F or Cl, so the level (+1/−1) may well be too high, there by 0.15 eV. In cells four times as large, relaxed again in r²SCAN at the lower cutoff and with no new search, 55 formation energies moved by 0.13 eV, and 39 levels by 0.12 (root mean squares; both about 9% of that gap). Those of charged added O, of two holes and of two trapped electrons moved by up to 0.5. At the same structures, 16 r²SCAN levels differed in VASP by 0.04 eV, and 47 formation energies by 0.08 (root mean squares; 3 and 6% of that gap). From each method's conduction edge, 27 two-electron levels of added O, and of N, F or Cl in an O's place, lay on average 0.60 eV higher in r²SCAN than in the RPA with G₀W₀'s edge, and 0.42 higher in HSE06 (20 and 14% of G₀W₀'s gap). DD-PBE0's and HISS's differed from the RPA's by 2 and 4% of it (root mean squares).", "lab_check": "No energy or level of this defect in an amorphous film was compared with a measurement, so those and their trends with composition are unchecked. In crystals, the enthalpies of making ZnF₂ and GaF₃ from their metals' oxides and F₂, with O₂ given off, were compared with measured ones, at 298 K and with r²SCAN's harmonic modes. HSE06's were 2.5% off (0.05 eV for each F; a root mean square), within our bar of 0.2 eV, r²SCAN's and DD-PBE0's 3%, and HISS's 6%. In crystalline In₂O₃ and ZnO, r²SCAN's search found no form that traps further electrons. That agrees with measured films of In₂O₃ and (Mg,Zn)O, in which F is a shallow donor, though most of their F gives no carrier. HSE06's gap of amorphous InGaZnO₄ is 21% under measured ones, and DD-PBE0's and HISS's are 8 to 9% over.", "cell": {"atoms": "In12 Ga36 Zn24 O96", "side_Å": 12.84, "film's_density_g/cm³": 5.48}, "site": "cell 8, site 142 (Ga3), an O that was chosen at random, apart from its cell's others", "that_O_in_the_perfect_film": {"its_metals_(and_how_many_O_each_has)": "Ga at 1.85 Å (4 O), Ga at 1.87 Å (4 O), Ga at 1.89 Å (4 O)", "Bader_charge_e": -1.33, "electron's_potential_energy_over_the_mean_at_O_eV": -1.08, "atoms_within_3.5_Å_of_it_xyz": "O 0.00 0.00 0.00; Ga -1.00 1.06 1.14; Ga 1.86 -0.02 0.19; Ga -0.55 -1.33 -1.22; O 0.34 -0.69 -2.71; O 2.42 -1.71 0.45; O -0.35 0.94 2.83; O -2.34 -1.13 -1.51; O -2.79 0.73 0.92; O -0.85 2.84 0.63; O -1.39 -1.67 2.15; O 2.46 1.03 1.56; O -0.23 -3.02 -0.66; O 2.79 1.00 -1.03; Ga -1.16 2.88 -1.24; Ga -3.23 0.38 -0.83; O 0.39 2.67 -2.09; Ga -0.27 -0.90 3.33"}, "cell's_gap_eV": {"r²SCAN": 1.59, "HSE06": 2.72, "DD-PBE0": 3.86, "HISS": 3.68, "HSE06, relaxed": 2.79}, "calculated_static_permittivity_in_the_correction": 11.3, "charges": [{"charge": "+1", "starting_structures": "21", "it_is": "a fluoride ion", "its_anions": [{"atom": "F", "its_metals_(and_how_many_O_each_has)": "Ga at 1.87 Å (3 O), Ga at 1.90 Å (3 O)", "Bader_charge_e": -0.77}], "from_the_chosen_site_Å": 0.24, "film's_change": {"furthest_move": "Ga by 1.56 Å", "move_over_0.5_Å": "2 Ga, 2 O, 1 Zn and 1 In", "bonds_broken": "2 In–O and 1 Ga–O", "bonds_made": "3 Ga–O and 1 Zn–O"}, "atoms_within_3.5_Å_xyz": "F 0.00 0.00 0.00; Ga -0.92 0.94 1.33; Ga -0.39 -1.42 -1.21; O 0.49 -0.73 -2.64; O -0.75 2.67 0.73; O -2.19 -1.22 -1.44; O -1.14 -1.59 2.16; O -2.69 0.60 0.99; O 0.09 -3.01 -0.53; O -0.12 0.89 2.94; Ga -1.08 2.72 -1.12; O 0.48 2.45 -1.98; Ga -3.14 0.27 -0.76; O 2.80 -1.57 0.68; O 2.74 1.06 1.52", "its_own_atoms'_wavenumbers_cm⁻¹": [520, 285, 167], "formation_energy_eV": {"r²SCAN": 0.5, "HSE06": 0.68, "DD-PBE0": 1.13, "HISS": 1.09, "HSE06, relaxed": 0.71}, "of_which_the_images'_correction_in_r²SCAN_eV": 0.06, "to_add_for_a_free_energy_eV": {"against": "1 bar of F₂ and 0.2 bar of O₂"}}, {"charge": "−1", "starting_structures": "40, of which 9 shared their charge with a band, or had no bond to hold it", "it_is": "a fluoride ion, with two electrons trapped near it", "its_anions": [{"atom": "F", "its_metals_(and_how_many_O_each_has)": "Ga at 1.84 Å (3 O), Zn at 2.05 Å (3 O)", "Bader_charge_e": -0.8}], "trapped_electrons": {"in_a_bond_whose_level_is_mixed_with_r²SCAN's_highest_valence_state,_or_lies_under_it": "Ga with 3 O (and gains 0.51 e), Ga with 3 O (and gains 0.72 e)", "closest_of_those_metals": "Ga–Ga at 2.50 Å, against 3.20 in the perfect film"}, "from_the_chosen_site_Å": 2.12, "film's_change": {"furthest_move": "O by 1.56 Å", "move_over_0.5_Å": "2 O and 2 Ga", "bonds_broken": "1 In–O and 1 Zn–O", "bonds_made": "1 Ga–O and 1 Zn–O"}, "atoms_within_3.5_Å_xyz": "F 0.00 0.00 0.00; Ga -0.62 0.15 -1.72; Zn -0.98 -1.20 1.34; O 2.55 0.64 0.20; O -1.38 0.34 2.37; O -0.75 -1.59 -2.15; Ga 1.69 2.25 0.01; O -2.30 0.82 -1.58; O 0.41 1.17 -2.83; Zn 2.43 -0.32 1.89; O 0.35 -2.42 1.99; O -2.53 -1.91 0.48; Ga -0.51 3.17 0.77; Ga -0.14 1.32 3.21", "its_own_atoms'_wavenumbers_cm⁻¹": [487, 294, 160], "trapped_electrons'_Kohn–Sham_level_from_the_conduction_edge_eV": {"HSE06": -2.25, "DD-PBE0": -3.3, "HISS": -2.96, "HSE06, relaxed": -2.26}, "formation_energy_eV": {"r²SCAN": 1.25, "HSE06": 1.1, "DD-PBE0": 0.67, "HISS": 0.97, "HSE06, relaxed": 1.07}, "of_which_the_images'_correction_in_r²SCAN_eV": 0.15, "to_add_for_a_free_energy_eV": {"against": "1 bar of F₂ and 0.2 bar of O₂"}}], "between_the_charges'_forms_in_r²SCAN_Å": {"+1 and −1": 2.2}, "levels_from_the_conduction_edge_eV": {"(+1/−1)": {"r²SCAN": 0.38, "HSE06": 0.21, "DD-PBE0": -0.23, "HISS": -0.06, "HSE06, relaxed": 0.18}}, "stablest_of_these_charges_at_the_conduction_edge,_before_any_hop": {"r²SCAN": "+1", "HSE06": "+1", "DD-PBE0": "−1", "HISS": "−1", "HSE06, relaxed": "+1"}, "those_methods_agree_on_it": false, "formation_energy_of_this_site's_bare_vacancy,_before_any_settling_elsewhere,_by_charge_eV": {"+2": {"r²SCAN": 3.81, "HSE06": 4.05, "DD-PBE0": 5.03, "HISS": 5.08, "HSE06, relaxed": 4.08}, "0": {"r²SCAN": 4.45, "HSE06": 4.31, "DD-PBE0": 4.42, "HISS": 4.81}}, "energy_of_filling_it_from_½F₂,_with_electrons_at_the_conduction_edge_eV": {"from charge 0 to +1": {"r²SCAN": -3.95, "HSE06": -3.63, "DD-PBE0": -3.29, "HISS": -3.73}, "from charge +2 to +1": {"r²SCAN": -3.31, "HSE06": -3.36, "DD-PBE0": -3.89, "HISS": -4.0, "HSE06, relaxed": -3.37}}, "if_it_parts_into_that_vacancy_and_a_distant_ion": {"added_ions_compared_in_this_cell": 2, "formation_energy_of_the_lowest_at_−1_eV": {"r²SCAN": -3.38, "HSE06": -3.35, "DD-PBE0": -3.89, "HISS": -3.98, "HSE06, relaxed": -3.37}, "its_sum_with_the_neutral_vacancy's_eV": {"r²SCAN": 1.07, "HSE06": 0.96, "DD-PBE0": 0.53, "HISS": 0.83}, "that_sum_over_the_searched_form_at_−1_eV": {"r²SCAN": -0.18, "HSE06": -0.14, "DD-PBE0": -0.14, "HISS": -0.13}, "level_(+1/−1)_with_that_sum,_from_the_conduction_edge_eV": {"r²SCAN": 0.29, "HSE06": 0.14, "DD-PBE0": -0.3, "HISS": -0.13}}, "notes": ["At charge +1, this is the form into which it settled while its hops were searched, 0.26 eV under the first search's lowest in r²SCAN. ", "At charge −1 the ion lies 2.1 Å from its site, so that form may be better seen as an added ion near a neutral vacancy.", "In r²SCAN, HSE06 and relaxed HSE06 it's a shallow donor here, unless the ion can leave its site behind, and this form at −1 is at most metastable."], "note_on_the_runs": "A run of rough relaxations has up to four, with the time of all and the steps of the longest.", "run_times": ["rough r²SCAN relaxations of a search, in our DFT code, 34 runs (168 atoms): 127 to 3,767 s each on 4 vCPUs (AMD EPYC, Intel Xeon).", "relaxations with a learned potential, and not DFT (168 atoms): 6 s on one shared H100.", "r²SCAN relaxation and single point, in our DFT code, 4 runs (168 atoms): 303 to 350 s each on 8 vCPUs (AMD EPYC, Intel Xeon).", "single points in HSE06, DD-PBE0, HISS, with the search for lower states, in our DFT code, 3 runs (168 atoms): 40 to 79 s each on one H100.", "HSE06 relaxation and single point, in our DFT code, 3 runs (168 atoms): 23 to 34 s each on one H100.", "r²SCAN force constants by finite differences, in our DFT code, 4 runs (168 atoms): 166 to 370 s each on 8 vCPUs (AMD EPYC, Intel Xeon).", "the molecule F₂ in each method, with its modes, in our DFT code (2 atoms): 341 s on 8 vCPUs (Intel Xeon).", "the molecule O₂ in each method, in our DFT code (2 atoms): 68 s on one H200.", "rough r²SCAN relaxations of a search, in our DFT code (168 atoms): 57 s on 8 vCPUs (Intel Xeon).", "single points in HSE06, DD-PBE0, HISS, with the search for lower states, in our DFT code (168 atoms): 42 s on one H200.", "HSE06 relaxation and single point, in our DFT code (168 atoms): 28 s on one H200.", "single points in r²SCAN, HSE06, DD-PBE0, HISS, with the search for lower states, in our DFT code (168 atoms): 141 s on one H200.", "single points in HSE06, with the search for lower states, in our DFT code (168 atoms): 35 s on one H200."]}